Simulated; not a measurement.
{"formula": "CeAc(BO3)2", "space_group": "C2/c", "property": "magnetic ground state among collinear orders", "method": {"name": "r²SCAN+U (U = 1 eV on Ce)", "program": "dft", "known_error": "On oxides and halides of Ce and uranium we have tested it on only two measured magnets, which are too few to give its error."}, "notes": ["The moments are spins alone, and a site's is that within a sphere whose radius is about 0.4 of its atom's shortest bond.", "The values with spin–orbit coupling rest on a further run, with no atom moved and the spins started along c. All the others leave it out. A small change in Ce's spin doesn't show that the coupling matters little.", "The electrons with a U may settle in several states, and this is the lowest that a search found in this cell. The moment on Ce is the spin alone, without the orbital moment, which opposes the spin and is usually larger.", "In our tests on UO₂, CeO₂ and CeF₃, the gap in r²SCAN+U was about 1 to 3 eV too narrow (against the measured gaps in Chen and Kaltsoyannis, J. Phys. Chem. C 126, 11426, 2022; Lukens et al., Chemical Science, 2023; and Itoh et al., Journal of Luminescence, 2009)."], "caution": "Some of these results are doubtful; see the notes after them.", "values": {"magnetic_order": "ferromagnetic", "kind_of_order_is_decided_in_this_method": false, "net_moment_μB_per_formula_unit": 1.0, "magnetisation_T": 0.087, "site_moments_μB": {"Ce": 0.94}, "with_spin_orbit": {"sizes_of_spin_moments_μB": {"Ce": 0.94}, "net_spin_moment_μB_per_formula_unit": 0.99}, "without_it_on_the_same_k_points": {"sizes_of_spin_moments_μB": {"Ce": 0.94}, "net_spin_moment_μB_per_formula_unit": 1.0}, "list_of_orders": [{"order": "spins opposed in half of the Ce–Ce pairs at 3.89 Å, half at 5.37 Å and none at 6.55 Å", "energy_meV_per_magnetic_atom": -0.1}, {"order": "spins opposed in half of the Ce–Ce pairs at 3.89 Å, half at 5.37 Å and all at 6.55 Å", "energy_meV_per_magnetic_atom": 0.0}, {"order": "spins opposed in half of the Ce–Ce pairs at 3.89 Å, none at 5.37 Å and half at 6.55 Å", "energy_meV_per_magnetic_atom": 0.0}, {"order": "spins opposed in half of the Ce–Ce pairs at 3.89 Å, all at 5.37 Å and half at 6.55 Å", "energy_meV_per_magnetic_atom": 0.0}, {"order": "parallel spins", "energy_meV_per_magnetic_atom": 0}, {"order": "spins opposed in all of the Ce–Ce pairs at 3.89 Å, half at 5.37 Å and half at 6.55 Å", "energy_meV_per_magnetic_atom": 0.0}]}, "structure": {"cell": {"a": 8.55, "b": 9.913, "c": 6.736, "beta": 110.18}, "sites": [["Ce", "4e", 0, 0.0977, 0.25], ["Ac", "4e", 0, 0.6513, 0.25], ["B", "8f", 0.2429, 0.3845, 0.216], ["O", "8f", 0.1026, 0.118, 0.6269], ["O", "8f", 0.1591, 0.2658, 0.1499], ["O", "8f", 0.1862, 0.4971, 0.6098]], "relaxed_in": "r²SCAN+U (U = 1 eV on Ce)", "starting_structure": "a calculated one from the Alexandria database"}, "ground_state": {"method": "r²SCAN+U", "program": "dft", "energy_above_hull_meV_per_atom": 21}, "notes_on_the_results": {"notes": ["By their coarse meshes of k-points, the list's energies can be several meV off.", "The lowest orders that were compared lie within 1 meV per magnetic atom of each other, so in this method the crystal would order only below about 10 K, if at all, unless other pairs of spins couple more strongly.", "The magnetic order is undecided, since the lowest states are too close to rank with confidence. One of them has opposed spins and no net moment, and the values are for another.", "This is the lowest state found from 11 collinear starts. The list's distances and energies, per Ce, are from rougher runs with fewer k-points, on the structure relaxed from parallel spins. The differences below zero are too small for those runs to tell, and the lowest had no final run. The gap depends on the order: in r²SCAN+U and on the same k-points, another state, with opposed spins and no net moment, has a gap that is 0.12 eV wider. The list leaves out further states, from 0.0 up."]}}